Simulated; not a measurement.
{"formula": "V2Cr3Si3", "space_group": "Ibam", "property": "orbital make-up of the electronic states", "method": {"name": "r²SCAN, with Löwdin's projections of the states", "program": "our DFT code", "known_error": "In our tests on 61 crystals, our DFT code and VASP agreed within 0.05 eV on a centre and 1 point on a share nine times in ten, but another choice of orbitals often changes a share by 10 to 60% of itself, and typically moves a centre by 0.1 eV, or by 0.3 for an early metal's d and 0.7 for a metal's p."}, "notes": ["Our DFT code projects the states on free atoms' orbitals, made orthogonal by Löwdin's method, and our own script averages over energy, so counts and shares are approximate.", "A shell's centre is the mean energy of the middle 80% of its filled states, over all its element's atoms, and its marks are the means around their 10% and 90% points. Its count includes its share of the bonds, so a formally empty shell has one too.", "Energies are from the Fermi level, and states are counted down to −17 eV. A shell may have gaps between its marks, so its centre is a mean and needn't be a level. Weight in a distant band can pull a mark far out, and the centre too.", "Densities of states are of both spins, and are converged to about 5%, except beside narrow peaks and in dips. Those at the Fermi level are averaged over about 0.1 eV, so beside a steep edge they take in its tail.", "The rest of the states lies in shells that aren't named, such as most elements' outer s, or in no orbital, as between the atoms. Most metals' empty p shells aren't projected on, so their neighbours' counts and shares take in part of that weight.", "The remaining notes are on the crystal's structure and ground state.", "r²SCAN puts the magnetic metals Cr, Fe and Co too low in energy beside many of their compounds, so one that has been made can seem unstable, most of all where that element is among its competing phases.", "r²SCAN can give a metal moments that are too large, or that the real one lacks, and can choose the wrong order."], "caution": "The crystal's structure or ground state is in some doubt; see the notes after the results.", "structure": {"cell": {"a": 9.325, "b": 9.311, "c": 4.683}, "sites": [["V", "8j", 0.223, 0.4247, 0], ["Cr", "4a", 0, 0, 0.25], ["Cr", "8j", 0.0744, 0.7267, 0], ["Si", "4b", 0.5, 0, 0.25], ["Si", "8j", 0.1683, 0.1653, 0]], "relaxed_in": "r²SCAN", "starting_structure": "a calculated one from the Materials Project"}, "values": {"filled_shells": {"V 3d": {"electrons_per_atom": 4.1, "centre_eV": -1.94, "lower_mark_eV": -4.9, "upper_mark_eV": -0.4}, "Cr 3d": {"electrons_per_atom": 5.2, "centre_eV": -2.38, "lower_mark_eV": -4.9, "upper_mark_eV": -0.6}, "Si 3p": {"electrons_per_atom": 3.0, "centre_eV": -4.05, "lower_mark_eV": -7.2, "upper_mark_eV": -1.8}}, "states_at_the_fermi_level_per_eV_per_atom": 0.58, "mean_states_per_eV_per_atom_in_ranges_from_the_fermi_level": {"−1.5 to 0 eV": 0.76, "−0.3 to 0 eV": 0.73, "0 to 0.3 eV": 0.54, "0 to 1.5 eV": 0.82}, "shares_at_the_fermi_level_percent": {"Cr 3d": 48, "V 3d": 38, "Si 3p": 8, "the rest": 6}, "states_at_the_fermi_level_per_eV_per_atom_of_its_element": {"V 3d": 0.88, "Cr 3d": 0.73, "Si 3p": 0.12}}, "ground_state": {"method": "r²SCAN", "program": "our DFT code", "energy_above_hull_meV_per_atom": 15, "magnetic_order": "antiferromagnetic"}, "notes_on_the_results": {"notes": ["Within 1.5 eV of the Fermi level the density of states, per eV and atom and averaged over about 0.1 eV, is highest (1.05) at +1.20 eV. Within 1.5 eV of the Fermi level it is lowest (0.49) at −0.40 eV.", "The remaining notes are on the crystal's structure and ground state.", "In its magnetic order, a distortion shifts atoms by up to 0.03 Å, which is averaged out in the structure that is given."]}, "run_times": {"this_property": ["Our DFT code, r²SCAN single point with density of states (16 atoms, 9×9×9 k-mesh, 16×16×16 k-mesh for the density of states, spin-polarised): 8.0 min on 16 vCPUs (AMD EPYC)."]}}